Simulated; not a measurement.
{"formula": "Ba4FeRuO8", "space_group": "Cmmm", "property": "altermagnetism and spin splitting", "method": {"name": "r²SCAN+U (U = 2.5 eV on Fe)", "program": "dft", "known_error": "Its classing of a given order agreed with a second analysis for all 137 antiferromagnets in our tests, so it is as sure as the calculated order and structure."}, "notes": ["These values belong to the calculated collinear order, which may well not be the real one, and another order would have others.", "The remaining notes are on the crystal's structure and ground state.", "r²SCAN+U can choose the wrong magnetic order, or give one to a crystal that really has none."], "caution": "The crystal's structure or ground state is in some doubt; see the notes after the results.", "values": {"is_altermagnet": false, "largest_spin_moment_within_a_sphere_μB": 3.93}, "structure": {"cell": {"a": 5.717, "b": 13.232, "c": 5.722}, "sites": [["Ba", "4i", 0, 0.3552, 0], ["Ba", "4j", 0, 0.1434, 0.5], ["Fe", "2a", 0, 0, 0], ["Ru", "2c", 0.5, 0, 0.5], ["O", "4i", 0, 0.1508, 0], ["O", "4j", 0, 0.3494, 0.5], ["O", "8o", 0.2566, 0, 0.258]], "relaxed_in": "r²SCAN+U (U = 2.5 eV on Fe)", "starting_structure": "a guess, made by putting other elements into another crystal's structure, and relaxing or resizing it with learned potentials"}, "ground_state": {"method": "r²SCAN+U", "program": "dft", "energy_above_hull_meV_per_atom": 0, "magnetic_order": "antiferromagnetic"}, "notes_on_the_results": {"notes": ["In the calculated order, spins are opposed in half of the Fe–Ru pairs at 4.04 Å and in half of the Fe–Fe pairs at 5.72 Å. The real crystal's pattern can be another.", "It isn't an altermagnet, since a translation takes one spin's atoms to the other's, which makes the two spins' bands the same at every k-point. None of the orders that were searched is one.", "The remaining notes are on the crystal's structure and ground state.", "In its magnetic order, a distortion shifts atoms by up to 0.03 Å, which is averaged out in the structure that is given.", "The crystal has moments on Ru, which has no U, and in our tests on such compounds the gap in r²SCAN+U was typically a third of HSE06's.", "The ground state leaves out spin–orbit coupling, which is strong on Ru, and can change or remove the moments, and with them the order and any gap."]}}